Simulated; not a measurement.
{"material": "amorphous Ge₂₁Sb₁₈Te₆₁", "family": "selector and phase-change alloys", "design": {"base": "Te", "second": "Ge", "second_percent": 21, "third": "Sb", "third_percent": 18, "fourth": null, "fourth_percent": 0}, "nominal_atomic_percent": {"Ge": 21.0, "Sb": 18.0, "Te": 61.0}, "method": "One cell of this glass, which learned potentials quenched from the melt and DFT then relaxed. One cell's values scatter about the glass's. The melts were cooled under a load, which was chosen to bring six trial glasses near their measured densities. So fast a quench leaves more disorder than a real glass has, and the composition may really crystallise or unmix. VASP then calculated the cells in r²SCAN+rVV10 at one k-point, without spin. A cell counts as relaxed if no force is over 0.15 eV/Å. A learned potential proposes how the ions follow a strain or a field, and directions in which it slides are pinned. That can leave one cell's modulus a fifth too high. The moduli are Voigt's averages, an upper bound. Neighbours are counted within 0.4 Å of the sum of their covalent radii but not across four-membered rings, and their means are over the atoms. The mean bond length averages each kind of bond's median. The formation energy is from the elements' crystals and molecules, whose runs had their own cutoff and k-meshes, with no correction. The electrons' responses are plain r²SCAN's. The spectrum is of independent electrons on a finer mesh, with the empty bands raised by HSE06's shift. Tauc's line is fitted where α is 100,000 to 400,000 per cm. The index is at 1550 nm, from that spectrum alone. The index leaves out the defects' absorption, below the Tauc gap or under 0.25 eV in r²SCAN. A nearly gapless cell's index can be a fifth from the others'.", "check_against_measurements": {"summary": "Against measurements on chalcogenide films and glasses, this method's mean error, and its root-mean-square error in a change, were: density 3% low and 4% (32 cases, and 1 with no value); Young's modulus 14% low and 20% (32 cases); index 7% high and 11% (18 cases); dielectric constant κ 4% high and 24% (8 cases, and 2 with no value); Tauc gap 22% low and 29% (27 cases). Over amorphous materials of all sorts, they were 1% high and 2% for 50 bond lengths, and 1% high and 13% for 53 coordination numbers. Between like materials the Tauc gap did no better than predicting no change. There were too few cases to judge dielectric constant κ. No formation energy or thermal conductivity was compared.", "properties": {"density": {"bar": "met", "least_change_taken_as_resolved": "10%"}, "Young's modulus": {"bar": "missed, with an error in a change of 20%, against a bar of 13% and 44% for predicting no change", "least_change_taken_as_resolved": "22%"}, "refractive index": {"bar": "missed, with an error in a change of 11%, against a bar of 3.5% and 22% for predicting no change", "least_change_taken_as_resolved": "13%"}, "mean bond length": {"bar": "missed, with an error in a change of 2.7% among films, against a bar of 2% and 22% for predicting no change", "least_change_taken_as_resolved": "4%"}, "mean coordination number": {"bar": "missed, with an error in a change of 13% (15% among films), against a bar of 10% and 69% for predicting no change", "least_change_taken_as_resolved": "17%"}}, "failed": {"Tauc gap, between like materials": "an error in a change of 29%, against a bar of 9% and 24% for predicting no change"}}, "atoms_in_the_cell": {"Ge": 21, "Sb": 18, "Te": 61}, "density_g_per_cm3": 5.639, "youngs_modulus_gpa": 20.141, "mean_coordination": 2.78, "mean_bond_length_angstrom": 2.816, "formation_energy_ev_per_atom": 0.041, "bulk_modulus_gpa": 17.728, "shear_modulus_gpa": 7.683, "failures": [], "structure_from_the_learned_potential": {"cubic_cell_side_angstrom": 14.867, "positions_angstrom": {"Ge": [[7.847, 11.62, 10.974], [12.007, 1.74, 4.849], [0.535, 1.445, 7.428], [2.31, 4.246, 8.396], [6.015, 3.799, 10.52], [11.604, 13.082, 3.979], [10.223, 4.383, 14.681], [4.371, 6.459, 1.644], [5.955, 10.245, 2.209], [11.557, 3.28, 2.81], [9.316, 12.67, 0.038], [4.433, 6.633, 6.647], [12.531, 4.977, 6.647], [1.878, 11.925, 3.843], [5.643, 2.399, 2.795], [7.551, 6.46, 3.583], [9.307, 4.134, 12.31], [2.347, 3.963, 4.644], [7.26, 13.731, 3.402], [6.133, 14.273, 7.212], [4.188, 13.703, 1.382]], "Sb": [[2.206, 14.168, 12.569], [0.473, 8.172, 3.131], [2.049, 3.242, 12.085], [9.541, 0.304, 11.396], [13.361, 13.616, 10.154], [10.081, 13.641, 7.648], [12.808, 13.589, 14.422], [8.389, 2.31, 7.903], [9.736, 7.169, 6.864], [1.483, 11.062, 9.864], [10.489, 5.753, 3.246], [8.427, 7.652, 10.491], [0.732, 7.993, 12.551], [2.331, 10.369, 0.078], [13.139, 8.548, 8.806], [4.823, 11.044, 8.208], [2.802, 3.12, 0.495], [13.627, 5.95, 0.625]], "Te": [[10.594, 12.308, 10.152], [3.034, 1.477, 2.818], [10.239, 3.881, 5.791], [12.148, 5.714, 9.235], [1.709, 6.106, 6.634], [4.921, 5.303, 4.266], [10.987, 6.748, 11.781], [6.967, 4.737, 8.143], [7.583, 13.324, 13.054], [7.318, 11.944, 7.024], [11.165, 11.357, 13.657], [4.149, 1.366, 12.213], [10.775, 6.915, 0.459], [5.069, 11.366, 14.754], [10.597, 14.777, 0.883], [0.471, 1.125, 13.786], [9.602, 14.748, 4.508], [3.081, 9.214, 2.567], [6.726, 0.326, 1.274], [3.218, 2.293, 6.959], [14.226, 8.868, 0.648], [6.718, 0.549, 9.5], [7.135, 5.68, 12.287], [14.309, 3.271, 5.425], [12.363, 0.584, 8.054], [12.31, 0.62, 12.302], [14.363, 5.442, 12.826], [12.281, 7.34, 5.343], [5.482, 8.264, 9.573], [6.633, 1.251, 5.42], [8.047, 2.008, 13.116], [8.317, 9.527, 12.574], [8.438, 11.452, 2.202], [12.529, 3.078, 0.305], [0.243, 3.3, 9.697], [5.042, 12.213, 10.859], [12.242, 11.156, 2.289], [7.911, 8.556, 5.19], [4.693, 12.655, 3.822], [3.421, 7.049, 13.435], [4.518, 9.371, 11.913], [6.908, 7.707, 1.277], [14.264, 10.586, 4.265], [14.831, 11.5, 12.252], [13.68, 14.706, 3.426], [8.991, 3.375, 1.996], [11.42, 11.648, 6.151], [1.402, 14.288, 9.797], [1.299, 12.744, 1.223], [4.339, 9.158, 5.673], [1.476, 5.171, 1.978], [10.394, 2.867, 10.075], [0.83, 14.127, 5.247], [1.186, 8.048, 9.73], [14.138, 11.438, 8.147], [12.67, 9.069, 11.587], [10.164, 9.43, 8.501], [3.644, 5.221, 10.456], [3.636, 13.572, 7.288], [1.79, 10.06, 6.441], [5.486, 4.095, 0.494]]}}, "structure_relaxed_by_dft": {"cubic_cell_side_angstrom": 15.017, "positions_angstrom": {"Ge": [[8.02, 11.748, 11.42], [12.269, 1.554, 5.578], [0.524, 1.457, 7.994], [2.397, 4.33, 8.531], [6.097, 3.837, 10.453], [11.87, 13.242, 4.182], [10.327, 4.432, 14.601], [4.508, 6.358, 1.885], [5.9, 10.39, 2.111], [11.657, 3.315, 2.744], [9.481, 12.713, 0.199], [4.65, 6.719, 6.775], [12.614, 5.063, 6.326], [1.974, 12.119, 4.019], [5.944, 2.419, 2.787], [7.701, 6.685, 3.501], [9.015, 3.93, 12.531], [2.658, 4.071, 4.771], [7.423, 13.716, 3.709], [6.171, 14.46, 7.242], [4.173, 14.061, 1.526]], "Sb": [[2.201, 14.451, 12.656], [0.339, 8.324, 3.086], [2.134, 3.386, 12.268], [9.572, 0.316, 11.64], [13.438, 13.404, 10.288], [9.872, 13.856, 7.462], [12.974, 13.645, 14.591], [8.537, 2.39, 7.875], [9.853, 7.186, 6.684], [1.505, 10.927, 9.987], [10.524, 5.872, 2.956], [8.607, 7.614, 10.416], [0.784, 8.142, 12.754], [2.194, 10.795, 0.216], [13.238, 8.494, 8.82], [4.887, 11.004, 8.077], [2.723, 3.134, 0.864], [13.626, 6.007, 0.58]], "Te": [[10.192, 12.441, 10.106], [3.33, 1.486, 3.121], [10.375, 3.889, 5.453], [12.227, 5.589, 8.814], [1.927, 6.186, 6.679], [5.219, 5.211, 4.419], [11.037, 6.616, 11.688], [7.153, 4.827, 8.138], [7.651, 13.372, 13.462], [7.354, 12.178, 6.731], [11.307, 11.446, 13.855], [4.061, 1.383, 11.788], [10.886, 6.958, 0.184], [4.909, 11.621, 14.855], [10.767, 14.836, 0.944], [0.527, 1.277, 13.83], [9.91, 15.002, 4.488], [2.905, 9.447, 2.601], [6.922, 0.156, 1.491], [3.172, 2.123, 7.408], [14.218, 8.95, 0.613], [6.95, 0.611, 9.493], [7.101, 5.682, 12.299], [14.441, 3.309, 5.662], [12.252, 0.623, 8.149], [12.454, 0.377, 12.368], [14.589, 5.594, 12.99], [12.376, 7.462, 5.185], [5.33, 8.434, 9.53], [6.826, 1.327, 5.55], [7.977, 1.814, 13.516], [8.461, 9.476, 12.55], [8.49, 11.439, 2.285], [12.569, 3.174, 14.945], [0.274, 3.522, 9.968], [5.591, 12.392, 10.627], [12.513, 11.413, 2.359], [8.099, 8.793, 5.114], [4.698, 12.854, 3.902], [3.466, 7.496, 13.59], [4.539, 9.657, 12.015], [6.843, 7.836, 1.213], [14.413, 10.747, 4.349], [14.728, 11.523, 12.213], [13.907, 14.969, 3.981], [9.068, 3.549, 1.774], [11.459, 11.807, 6.306], [1.097, 14.389, 9.955], [1.298, 13.162, 1.552], [4.528, 9.169, 5.575], [1.444, 5.13, 2.435], [10.371, 2.97, 10.486], [1.151, 14.298, 5.558], [1.159, 8.043, 9.883], [14.38, 11.344, 8.21], [12.596, 8.963, 11.577], [10.248, 9.352, 8.459], [3.804, 5.352, 10.501], [3.675, 13.803, 7.509], [2.039, 10.165, 6.451], [5.397, 4.108, 0.492]]}}, "run_times": ["melt and quench on a learned NEP in LAMMPS, and an anneal on PET-MAD-S 1.6, 6 runs (100 atoms): 879 to 1,280 s each on 4 vCPUs (AMD EPYC).", "r²SCAN+rVV10 relaxation in VASP, 6 runs (100 atoms): 520 to 2,395 s each on 16 vCPUs (AMD EPYC, Intel Xeon).", "r²SCAN response to a field in VASP, with no result: 75 s on 16 vCPUs (Intel Xeon).", "r²SCAN+rVV10 elastic constants in VASP, 6 runs (100 atoms): 768 to 2,242 s each on 16 vCPUs (AMD EPYC, Intel Xeon).", "HSE06 levels in VASP, 4 runs (100 atoms): 217 to 316 s each on 16 vCPUs (AMD EPYC, Intel Xeon).", "r²SCAN optical spectrum in VASP, 4 runs (100 atoms): 550 to 884 s each on 16 vCPUs (AMD EPYC, Intel Xeon).", "r²SCAN response to a field in VASP, 3 runs (100 atoms): 2,310 to 11,869 s each on 16 vCPUs (AMD EPYC, Intel Xeon).", "r²SCAN+rVV10 force constants in VASP, 3 runs (100 atoms): 641 to 854 s each on 16 vCPUs (AMD EPYC, Intel Xeon)."]}